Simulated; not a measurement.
{"formula": "Ti3SiC2", "space_group": "P6_3/mmc", "property": "Bader charges", "method": {"name": "r²SCAN, with Bader's analysis of the density", "program": "our DFT code", "known_error": "In our tests on over 100 crystals, our DFT code's and VASP's mean charges of an element differed by 0.01 e in the median, and by about 0.3 e at most, in perchlorates, where our DFT code's match a calculation with all the electrons."}, "notes": ["Sites are numbered by element in the order of the structure's list, and are given only where an element's atoms differ by 0.05 e or more.", "A Bader charge is not an oxidation state: in a salt it's usually smaller, and in an alloy it also counts how the atoms share the space.", "Our own script averages the atoms' charges, and gives any maximum of the density on a bond between two like atoms of a non-metal or metalloid to those atoms.", "Electrons between the atoms, as in an electride, count as an atom's unless the density has a maximum there."], "structure": {"cell": {"a": 3.067, "c": 17.68}, "sites": [["Ti", "2a", 0, 0, 0], ["Ti", "4f", "1/3", "2/3", 0.1349], ["Si", "2b", 0, 0, 0.25], ["C", "4f", "1/3", "2/3", 0.5725]], "relaxed_in": "r²SCAN", "starting_structure": "a measured one from the Crystallography Open Database"}, "values": {"mean_charges_e": {"Ti": 1.63, "Si": -1.05, "C": -1.92}, "charges_of_unlike_sites_e": {"Ti1": 1.75, "Ti2": 1.57}, "mean_basin_volumes_Å3": {"Ti": 8.6, "Si": 20.9, "C": 12.6}}, "ground_state": {"method": "r²SCAN", "program": "our DFT code", "energy_above_hull_meV_per_atom": 0, "magnetic_order": "none"}, "run_times": {"this_property": ["Our DFT code, r²SCAN single point with Bader charges (12 atoms, 768 k-points): 8 s on 4 vCPUs (AMD EPYC)."]}}